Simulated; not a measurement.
{"material": "amorphous BaMgO₂ on GaN", "family": "amorphous insulators on GaN and silicon carbide", "design": {"channel": "GaN", "host": "Mg", "guest": "Ba", "share": 0.5, "nitrogen": 0}, "what": "one cell of amorphous BaMgO₂", "formula": "Ba27Mg27O54", "method": "Quenched from the melt with the learned potential PET-MAD, which also gave the vibrations, and relaxed with its cell in r²SCAN (our DFT code). The gap with vibrations is from one snapshot, so its difference from the gap at rest is noisy. A gap is at Γ. It passes over one filled level for every 20 anions, and up to as many empty ones that are spread over fewer than ten atoms. The optical permittivity is from r²SCAN in VASP.", "check_against_measurements": {"summary": "Barriers for holes were compared with 18 photoemission values from three groups, mostly of simple oxides on GaN. A change of insulator within one group's values was 0.63 eV off, against 1.03 eV for predicting no change, but among the metal oxides alone it was hardly better than predicting no change. Barriers for electrons failed the same check (1.6 eV off, no better than no change), and oxynitrides, the interface's own dipole and the other properties are unchecked.", "properties": {"barrier for holes": {"bar": "missed, with an error in a change of 0.63 eV, where 0.5 was allowed and predicting no change gives 1.03", "least_change_taken_as_resolved": "0.65 eV"}}, "failed": {"barrier for electrons": "an error in a change of 1.63 eV, against a bar of 0.50 and 1.60 for predicting no change"}}, "known_limit": "Against 12 measured cases on GaN and SiC, ten of this method's conduction edges were within about 0.8 eV, as often high as low. MgO's was about 3 eV too low, and that of an oxide of Al and Ti 1.5 eV too high. So a change in the barrier for electrons between insulators was no better than predicting none.", "caveats": ["By our own rule, a cell is partly crystallised if its cations' strongest Bragg peak is over half a perfect crystal's. Glassy ones have 0.15 to 0.4 of it, and some lie between.", "The hybrid's gaps of these glasses can miss those of real films by about 2 eV either way. Silica's is 9.9 eV against a measured 8.9 (Afanas'ev and Stesmans, 2000), and MgO's barriers on GaN are 2.3 eV for holes and 0.1 for electrons, against a measured 1.2 and 2.8 (Supardan and colleagues, 2019)."], "quench_ps": 13.8, "partly_crystallised": false, "density_g_cm3": 4.554, "optical_permittivity_zz": 3.351, "gap_ev": {"r2scan": 2.99, "hse06": 3.89, "dielectric_dependent_pbe0": 5.024, "dielectric_dependent_pbe0_with_vibrations": 4.985}, "cations": {"Ba": {"anions_around": 5.556, "median_bond_angstrom": 2.709}, "Mg": {"anions_around": 4.111, "median_bond_angstrom": 1.99}}, "largest_force_left_ev_angstrom": 0.027, "structure_from_learned_potential": {"lattice_angstrom": [[12.531, 0.0, 0.0], [0.0, 12.531, 0.0], [0.0, 0.0, 12.531]], "sites_fractional": [["O", 0.0534, 0.5301, 0.1412], ["O", 0.1317, 0.792, 0.2134], ["O", 0.8168, 0.4182, 0.5623], ["Mg", 0.2631, 0.3436, 0.4679], ["O", 0.3899, 0.1907, 0.035], ["O", 0.8839, 0.301, 0.3458], ["Mg", 0.5249, 0.1976, 0.3716], ["Mg", 0.6619, 0.9475, 0.0946], ["Ba", 0.7044, 0.3551, 0.2282], ["O", 0.3465, 0.6606, 0.6244], ["Ba", 0.4926, 0.4026, 0.9916], ["Mg", 0.7429, 0.1125, 0.9795], ["O", 0.6944, 0.4816, 0.9767], ["Mg", 0.0827, 0.7435, 0.8528], ["Mg", 0.3553, 0.1436, 0.4894], ["Mg", 0.7003, 0.629, 0.3726], ["Ba", 0.4589, 0.5606, 0.3657], ["Mg", 0.6892, 0.8084, 0.2618], ["O", 0.8611, 0.1688, 0.8952], ["O", 0.9797, 0.7584, 0.9774], ["Ba", 0.3606, 0.3318, 0.2237], ["Ba", 0.34, 0.9161, 0.9913], ["Ba", 0.5826, 0.3613, 0.5651], ["Mg", 0.1395, 0.8861, 0.5238], ["O", 0.4177, 0.7356, 0.0833], ["O", 0.0525, 0.2689, 0.069], ["Ba", 0.9931, 0.4604, 0.6671], ["O", 0.5151, 0.6412, 0.8748], ["O", 0.3564, 0.951, 0.2098], ["O", 0.7571, 0.7021, 0.889], ["Ba", 0.8308, 0.2213, 0.5274], ["O", 0.4863, 0.1603, 0.2251], ["O", 0.9575, 0.3976, 0.8705], ["O", 0.0307, 0.0697, 0.2558], ["Mg", 0.9593, 0.2656, 0.9512], ["O", 0.2114, 0.9571, 0.41], ["Ba", 0.2817, 0.5155, 0.7543], ["O", 0.4417, 0.8711, 0.7165], ["Mg", 0.2609, 0.1629, 0.9474], ["Ba", 0.9014, 0.5585, 0.9972], ["O", 0.7887, 0.757, 0.3629], ["O", 0.2983, 0.056, 0.8416], ["O", 0.2593, 0.4575, 0.3528], ["Mg", 0.7499, 0.5488, 0.6067], ["Ba", 0.5965, 0.8535, 0.8621], ["Ba", 0.1476, 0.4231, 0.9755], ["Ba", 0.8317, 0.0994, 0.2886], ["O", 0.6556, 0.5095, 0.7252], ["Mg", 0.3782, 0.6631, 0.9493], ["O", 0.6587, 0.2557, 0.41], ["Mg", 0.108, 0.1511, 0.1468], ["O", 0.5805, 0.6943, 0.2855], ["Ba", 0.6077, 0.6342, 0.0946], ["Ba", 0.0404, 0.915, 0.1017], ["O", 0.7739, 0.9539, 0.9455], ["O", 0.6305, 0.5786, 0.502], ["Mg", 0.4843, 0.0139, 0.2762], ["Mg", 0.1566, 0.0988, 0.3576], ["O", 0.0088, 0.5119, 0.4254], ["O", 0.473, 0.0549, 0.4263], ["Mg", 0.3027, 0.7772, 0.7234], ["Mg", 0.0085, 0.7131, 0.6497], ["Ba", 0.1851, 0.5972, 0.4841], ["Ba", 0.1982, 0.2043, 0.6885], ["Mg", 0.2439, 0.8678, 0.2857], ["O", 0.2513, 0.2941, 0.8569], ["O", 0.382, 0.1135, 0.6374], ["O", 0.1957, 0.0604, 0.0551], ["O", 0.6551, 0.2055, 0.6781], ["Mg", 0.8265, 0.8085, 0.9847], ["O", 0.7277, 0.8634, 0.6995], ["Ba", 0.9623, 0.6647, 0.2934], ["Mg", 0.5457, 0.1406, 0.0763], ["O", 0.7884, 0.0317, 0.4861], ["O", 0.0476, 0.7683, 0.5108], ["Mg", 0.3222, 0.1001, 0.1564], ["O", 0.788, 0.5227, 0.3039], ["O", 0.5426, 0.9989, 0.9942], ["O", 0.3454, 0.7475, 0.3305], ["Mg", 0.8244, 0.7483, 0.7568], ["Ba", 0.5406, 0.6789, 0.6613], ["O", 0.9702, 0.8203, 0.7556], ["O", 0.523, 0.4564, 0.1902], ["Ba", 0.2379, 0.6292, 0.1659], ["O", 0.3222, 0.5234, 0.9887], ["Ba", 0.0616, 0.3707, 0.2726], ["O", 0.5796, 0.9081, 0.2292], ["O", 0.2342, 0.8909, 0.64], ["O", 0.2046, 0.194, 0.4768], ["O", 0.865, 0.6446, 0.648], ["O", 0.7463, 0.8075, 0.1171], ["Ba", 0.3903, 0.8684, 0.4917], ["Ba", 0.8728, 0.9998, 0.779], ["Mg", 0.868, 0.4442, 0.4142], ["Ba", 0.7435, 0.333, 0.8258], ["O", 0.2562, 0.7457, 0.872], ["Ba", 0.4828, 0.154, 0.8283], ["O", 0.2245, 0.1866, 0.2436], ["Mg", 0.4572, 0.7999, 0.2218], ["O", 0.2097, 0.4079, 0.6026], ["O", 0.6233, 0.2256, 0.9601], ["Mg", 0.3334, 0.9869, 0.7119], ["Mg", 0.6604, 0.5803, 0.8615], ["Ba", 0.612, 0.0348, 0.5863], ["O", 0.7074, 0.0965, 0.1294], ["Ba", 0.8472, 0.8479, 0.5196], ["O", 0.097, 0.6217, 0.7416], ["O", 0.4138, 0.2879, 0.4402]]}, "structure_after_r2scan": {"lattice_angstrom": [[11.88, 0.124, 0.005], [0.124, 12.746, 0.211], [0.005, 0.211, 12.595]], "sites_fractional": [["O", 0.0385, 0.4997, 0.1068], ["O", 0.1074, 0.7715, 0.2472], ["O", 0.8185, 0.4073, 0.5518], ["Mg", 0.2658, 0.3696, 0.4478], ["O", 0.3772, 0.1456, 0.0531], ["O", 0.8643, 0.2969, 0.332], ["Mg", 0.5398, 0.1927, 0.3885], ["Mg", 0.6798, 0.937, 0.0913], ["Ba", 0.7138, 0.361, 0.1616], ["O", 0.3508, 0.7322, 0.6468], ["Ba", 0.4817, 0.4152, 0.9598], ["Mg", 0.7697, 0.0921, 0.966], ["O", 0.7118, 0.4775, 0.973], ["Mg", 0.0848, 0.7356, 0.8828], ["Mg", 0.3422, 0.1627, 0.4933], ["Mg", 0.6965, 0.6254, 0.3711], ["Ba", 0.4593, 0.5397, 0.349], ["Mg", 0.6931, 0.801, 0.2588], ["O", 0.8888, 0.1518, 0.8811], ["O", 0.9867, 0.7349, 0.0088], ["Ba", 0.3712, 0.3057, 0.207], ["Ba", 0.3369, 0.9201, 0.0007], ["Ba", 0.5933, 0.3517, 0.5785], ["Mg", 0.0922, 0.9257, 0.5436], ["O", 0.4119, 0.7399, 0.0894], ["O", 0.1062, 0.2413, 0.0208], ["Ba", 0.011, 0.4684, 0.6225], ["O", 0.5069, 0.6398, 0.8698], ["O", 0.3593, 0.9422, 0.2335], ["O", 0.7524, 0.6965, 0.8869], ["Ba", 0.8796, 0.2076, 0.5252], ["O", 0.539, 0.1636, 0.2382], ["O", 0.0253, 0.3398, 0.7876], ["O", 0.0024, 0.087, 0.2619], ["Mg", 0.0339, 0.2118, 0.8828], ["O", 0.1824, 0.9619, 0.414], ["Ba", 0.292, 0.5702, 0.7407], ["O", 0.3961, 0.9454, 0.7938], ["Mg", 0.2491, 0.1863, 0.9582], ["Ba", 0.9124, 0.5547, 0.9425], ["O", 0.7975, 0.7444, 0.3592], ["O", 0.1734, 0.1217, 0.8302], ["O", 0.2603, 0.4592, 0.3149], ["Mg", 0.7536, 0.5379, 0.6063], ["Ba", 0.5902, 0.8588, 0.8641], ["Ba", 0.1503, 0.4262, 0.9456], ["Ba", 0.7965, 0.105, 0.2945], ["O", 0.6559, 0.5, 0.7269], ["Mg", 0.373, 0.6743, 0.9535], ["O", 0.6744, 0.1784, 0.4729], ["Mg", 0.0898, 0.1405, 0.14], ["O", 0.5756, 0.6952, 0.2807], ["Ba", 0.6096, 0.6303, 0.0932], ["Ba", 0.9964, 0.9077, 0.1415], ["O", 0.7831, 0.9385, 0.9373], ["O", 0.6304, 0.5704, 0.5009], ["Mg", 0.4909, 0.0175, 0.2878], ["Mg", 0.1346, 0.1072, 0.3626], ["O", 0.9966, 0.5063, 0.3945], ["O", 0.4578, 0.0621, 0.4346], ["Mg", 0.2923, 0.8324, 0.7484], ["Mg", 0.0137, 0.7067, 0.6803], ["Ba", 0.161, 0.638, 0.4363], ["Ba", 0.2221, 0.2802, 0.6928], ["Mg", 0.2249, 0.8639, 0.2964], ["O", 0.324, 0.3062, 0.8748], ["O", 0.3677, 0.1367, 0.6453], ["O", 0.1652, 0.0127, 0.0878], ["O", 0.6364, 0.2091, 0.7147], ["Mg", 0.8365, 0.7974, 0.9747], ["O", 0.6909, 0.8389, 0.6756], ["Ba", 0.9297, 0.6427, 0.2273], ["Mg", 0.5644, 0.126, 0.085], ["O", 0.95, 0.0105, 0.5642], ["O", 0.0552, 0.7723, 0.5471], ["Mg", 0.2932, 0.0692, 0.1669], ["O", 0.7585, 0.5159, 0.2838], ["O", 0.5512, 0.9918, 0.0041], ["O", 0.3341, 0.7461, 0.3458], ["Mg", 0.8082, 0.7518, 0.7522], ["Ba", 0.5534, 0.6854, 0.6466], ["O", 0.96, 0.8003, 0.7878], ["O", 0.5189, 0.4491, 0.1663], ["Ba", 0.226, 0.6188, 0.1575], ["O", 0.3117, 0.5378, 0.9846], ["Ba", 0.061, 0.3619, 0.2617], ["O", 0.5995, 0.9193, 0.2403], ["O", 0.1947, 0.9319, 0.665], ["O", 0.1881, 0.2258, 0.4674], ["O", 0.862, 0.6433, 0.6512], ["O", 0.758, 0.794, 0.1163], ["Ba", 0.3569, 0.8844, 0.5018], ["Ba", 0.9738, 0.9956, 0.7733], ["Mg", 0.848, 0.4362, 0.394], ["Ba", 0.7648, 0.3148, 0.8294], ["O", 0.2491, 0.7607, 0.8823], ["Ba", 0.4851, 0.1476, 0.8491], ["O", 0.2128, 0.1766, 0.2411], ["Mg", 0.4496, 0.7992, 0.2349], ["O", 0.2373, 0.4597, 0.5729], ["O", 0.6352, 0.2215, 0.9727], ["Mg", 0.2755, 0.0406, 0.732], ["Mg", 0.6578, 0.5751, 0.8573], ["Ba", 0.5926, 0.0519, 0.6102], ["O", 0.7427, 0.0753, 0.1167], ["Ba", 0.8475, 0.834, 0.5181], ["O", 0.087, 0.6064, 0.7841], ["O", 0.4239, 0.2967, 0.4353]]}, "run_times": ["r²SCAN and HSE06 on the channel's crystal in our DFT code (4 atoms): 11 s on 16 vCPUs (Intel Xeon).", "melt, quench and vibrations of the glass with PET-MAD, 6 runs (108 atoms): 1,715 to 1,792 s each on 4 vCPUs (AMD EPYC).", "r²SCAN relaxation of the glass in our DFT code, 6 runs (108 atoms): 270 to 748 s each on 16 vCPUs (AMD EPYC, Intel Xeon).", "levels of the glass in our DFT code, once with HSE06 and twice with dielectric-dependent PBE0, 6 runs (108 atoms): 452 to 704 s each on 16 vCPUs (AMD EPYC, Intel Xeon).", "melt and quench of the insulator on the channel with PET-MAD, 10 runs (289 atoms): 1,244 to 2,192 s each on 16 vCPUs (AMD EPYC).", "r²SCAN relaxation of the stack in our DFT code, 10 runs (379 atoms): 431 to 1,512 s each on 16 vCPUs (AMD EPYC, Intel Xeon)."]}